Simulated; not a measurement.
{"formula": "TiH2Te2", "space_group": "C2/m", "property": "relaxed structure and formation energy", "method": {"name": "r²SCAN+rVV10", "program": "dft", "known_error": "On layered crystals in our tests, it missed measured formation enthalpies by 0.08 eV per atom and volumes by 1.9% on average. Its competing phases and elements may have used any of our builds. Put on one zero, their energies agreed within 0.13 meV per atom in nine of ten, but about one magnetic run in fifty ended in another state."}, "notes": ["A learned potential took the relaxation's first steps, and DFT finished it. No distortion of lower symmetry was looked for, except any that an order of spins or orbitals brings, so the crystal may be unstable against one.", "The values with spin–orbit coupling rest on a further run, with no atom moved. All the others leave it out.", "The hull is built from a list of measured and predicted phases of these elements, in the same method. Most of those were relaxed by a learned potential and then loosely by DFT, which in a few left the potential's cell as it was.", "In our tests the cohesive energies of 22 transition metals missed by 0.4 eV per atom on average, and a compound carries its elements' errors in proportion.", "The states at the Fermi level are averaged over about 0.1 eV.", "The formation energy leaves out zero-point energy, which matters with so much hydrogen.", "Our list of phases has no other structure of this formula, so none was compared."], "structure": {"cell": {"a": 6.505, "b": 3.766, "c": 9.605, "beta": 102.05}, "sites": [["Ti", "2a", 0, 0, 0], ["H", "4i", 0.4621, 0, 0.5243], ["Te", "4i", 0.2773, 0, 0.8175]], "relaxed_in": "r²SCAN+rVV10", "before_relaxation": {"source": "a calculated one from the Alexandria database", "space_group": "C2/m", "cell": {"a": 6.448, "b": 3.724, "c": 9.901, "beta": 99.92}, "sites": [["Ti", "2a", 0, 0, 0], ["H", "4i", 0.4637, 0, 0.526], ["Te", "4i", 0.2855, 0, 0.82]]}}, "values": {"formation_energy_eV_per_atom": -0.469, "energy_above_hull_meV_per_atom": 31, "cohesive_energy_eV_per_atom": 3.39, "band_gap_eV": 0.0, "states_at_fermi_level_per_eV_per_atom": 0.27, "unenhanced_sommerfeld_coefficient_mJ_per_K2_per_mol_of_atoms": 0.63, "density_g_per_cm3": 4.4, "volume_Å3_per_atom": 23.01, "magnetic_order": "none", "formation_energy_with_spin_orbit_eV_per_atom": -0.466, "band_gap_with_spin_orbit_eV": 0.0, "states_at_fermi_level_with_spin_orbit_per_eV_per_atom": 0.28, "dimensions_of_bonding": 2, "is_polar": false, "nearest_neighbours_Å": {"H–H": 0.75, "Ti–Te": 2.77}, "neighbours": {"Ti": "6 Te at 2.77 Å [TiTe₆ octahedron, angles 86 to 94°]", "H": "1 H at 0.75 Å", "Te": "3 Ti at 2.77 Å"}, "shortest_distances_of_other_pairs_Å": {"Ti–Ti": 3.76}, "lowest_mixture_of_other_formulas": [{"formula": "TiTe2", "space_group": "P-3m1", "share_of_atoms": 0.6, "formation_energy_eV_per_atom": -0.83, "structure_is_from": "the Materials Project"}, {"formula": "H2", "space_group": "I4/mmm", "share_of_atoms": 0.4, "formation_energy_eV_per_atom": -0.004, "structure_is_from": "the Materials Project"}], "energy_above_that_mixture_meV_per_atom": 31}, "notes_on_the_results": {"notes": ["Through its 6 Te, Ti shares edges with 6 Ti.", "The strongest bonds, judged by their lengths, form layers and separate H₂ groups, and the shortest contact between those is H–Te at 3.28 Å.", "The formation energy is relative to ω-Ti (lower in r²SCAN+rVV10 than its usual form), H₂ molecules and trigonal Te.", "Weak moments appear on a coarse mesh of k-points, but not on the finest.", "It has no gap, as the valence and conduction bands overlap, by at least 0.49 eV.", "With spin–orbit coupling it has no gap, as the valence and conduction bands overlap by at least 0.49 eV. Without it there is none, as they overlap by at least 0.49 eV. The two overlaps come from different k-points, so a change in them needn't all be the coupling's."]}, "run_times": {"relaxation_and_ground_state": ["The learned potential PET-MAD, first guess at the structure, which DFT may not use (5 atoms): 14 s on 4 vCPUs (AMD EPYC).", "r²SCAN+rVV10 single point, 4 runs (5 atoms): from 12 s (288 k-points, light settings) to 19 s (288 k-points, spin-polarised, light settings) on 4 vCPUs (Intel Xeon), summing to 58 s.", "r²SCAN+rVV10 relaxation, 4 runs (5 atoms): from 14 s (768 k-points, spin-polarised, 5 steps) to 45 s (300 k-points, spin-polarised, 10 steps) on 16 vCPUs, summing to 1.9 min.", "r²SCAN+rVV10 single point with band energies, 3 runs (5 atoms, 384 k-points): from 4 s (bands at 524 k-points) to 17 s (bands at 966 k-points) on 16 vCPUs, summing to 26 s.", "r²SCAN+rVV10 single point with band energies (5 atoms, 384 k-points, bands at 55 k-points): 17 s on 4 vCPUs (Intel Xeon).", "r²SCAN+rVV10 single point with density of states (5 atoms, 192 k-points, 1,536-point k-mesh for the density of states): 6 s on 16 vCPUs (Intel Xeon).", "r²SCAN+rVV10+SOC single point with density of states (5 atoms, 192 k-points, 1,536-point k-mesh for the density of states): 28 s on 16 vCPUs (Intel Xeon).", "r²SCAN+rVV10+SOC single point with band energies (5 atoms, 192 k-points, bands at 11 k-points): 15 s on 16 vCPUs (Intel Xeon).", "Together these used 56 vCPU-minutes."]}}